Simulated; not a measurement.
{"formula": "MnNiGe", "space_group": "Pnma", "property": "surface energy and work function", "of": {"face": "(1 0 0)", "termination": "Mn, with Ni at 0.69 Å beneath it as cut"}, "method": {"name": "r²SCAN on a slab", "program": "dft", "known_error": "In our r²SCAN tests on four faces of Fe and Ni, work functions were 0.25 to 1.0 eV too low, and Fe's mean surface energy matched measurement; other magnets' are untested."}, "notes": ["The slab was started in the crystal's magnetic order, and no other was tried at the face.", "The surface stress is rough: in our test on one face of a metal, it went from 0.8 to 1.9 N/m with the mesh and the thickness.", "The moments are sizes, for each element's outermost atoms, however deep those lie. Each is within a sphere whose radius is about 0.4 of its atom's shortest bond, so a change in that bond at the face changes the value by that alone.", "The slab is bare and stoichiometric. A learned potential (PET-OMat) chose its cut and starting positions, from which r²SCAN relaxed it. A reconstruction may have been missed, and no other thickness was tried.", "The remaining notes are on the crystal's structure and ground state.", "A real form can lie above another if it is made at high pressure or temperature. DFT can also misrank two forms, as r²SCAN puts rutile above anatase, and hcp Co above bcc.", "r²SCAN can give a metal moments that are too large, or that the real one lacks, and can choose the wrong order.", "r²SCAN's large moments on Mn made several metals' volumes over 5% too large in our tests."], "caution": "The crystal's structure or ground state is in some doubt; see the notes after the results.", "values": {"surface_energy_J_per_m2": 1.42, "work_function_eV": 4.07, "tensile_surface_stress_averaged_over_directions_N_per_m": -3.2, "outer_atoms_move_out_from_slab_middle_A": {"Mn": -0.37}, "moment_within_spheres_of_topmost_atoms_μB": {"Mn": 3.62}, "their_moment_within_spheres_in_the_crystal_μB": {"Mn": 3.53}}, "structure": {"cell": {"a": 6.094, "b": 3.678, "c": 7.05}, "sites": [["Mn", "4c", 0.0305, 0.25, 0.1786], ["Ni", "4c", 0.1429, 0.25, 0.56], ["Ge", "4c", 0.2595, 0.25, 0.874]], "relaxed_in": "r²SCAN", "starting_structure": "a calculated one from the Materials Project", "slab": {"atoms": 24, "thickness_A": 12.2, "surface_cell": {"a": 3.68, "b": 7.05, "gamma": 90.0}}}, "ground_state": {"method": "r²SCAN", "program": "dft", "energy_above_hull_meV_per_atom": 14, "magnetic_order": "ferromagnetic"}, "notes_on_the_results": {"notes": ["The cut breaks 23.1 Mn–Ni (2.81 to 2.90 Å), 15.4 Mn–Ge (2.58 Å), 7.7 Mn–Mn (3.14 Å), 7.7 Ni–Ge (2.38 Å) and 7.7 Ni–Ni (2.67 Å) bonds per nm², for the two new faces together.", "The remaining notes are on the crystal's structure and ground state.", "The crystal lies 14 meV per atom above another structure of this formula, one from our own calculations in space group P-62m."]}, "run_times": {"this_property": ["The learned potential PET-OMat, first guess at the structure, which DFT may not use (12 atoms): 9 s on 4 vCPUs (Intel Xeon).", "The learned potential PET-OMat, screening and relaxations of candidate slabs, 3 runs (at most 96 atoms): from 80 s (1 face) to 2.8 min (13 faces) on 16 vCPUs, summing to 5.7 min.", "r²SCAN relaxation in a fixed cell (60 atoms, 24 k-points, spin-polarised, cell with vacuum, 4 steps): 8 s on one H100 GPU.", "r²SCAN single point (60 atoms, 48 k-points, spin-polarised, cell with vacuum): 6.7 min on 16 vCPUs (Intel Xeon).", "r²SCAN single point (12 atoms, 1,344 k-points, spin-polarised): 5.5 min on 4 vCPUs (Intel Xeon Platinum 8488C).", "r²SCAN relaxation in a fixed cell, 2 runs (24 atoms, 60 k-points, spin-polarised, cell with vacuum): 58 s (4 steps) and 64 s (5 steps) on 16 vCPUs (AMD EPYC).", "r²SCAN single point, 4 runs (spin-polarised): from 35 s (12 atoms, 1,320 k-points) to 78 s (24 atoms, 135 k-points, cell with vacuum) on 16 vCPUs (AMD EPYC), summing to 3.8 min.", "Together these used 5.2 vCPU-hours and 8 s of an H100.", "These runs were for 3 cuts of its faces together."]}}